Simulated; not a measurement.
{"defect": "a vacancy of O", "place": "7.4 Å from the electrode's outer plane at interface 1, in the amorphous HfO₂", "stack": "amorphous HfO₂ between W(110) electrodes", "series": ["A vacancy of O, in a stack of amorphous HfO₂ between W(110) electrodes, by its depth"], "model": "The clean cell has 236 atoms and an area of 114 Å², with sides of 10.4 and 11.0 Å. It repeats the electrode and the oxide with no vacuum, so it's a shorted capacitor with two interfaces, whose outer planes of metal are 19.4 Å apart. The electrode is 5 atomic planes of bcc W(110). It has r²SCAN's lattice. The oxide has its exact formula, with no further oxygen for the electrode. So thin a glass lies partly in layers along the electrodes. In r²SCAN this glass's bands lie about 0.3 eV lower in its middle than near its faces, which a charged defect feels, and which the given edges average out. The learned potential PET-MAD melted the oxide and cooled it over 19 ps to its bulk's density, with springs that kept the electrode whole and the layers from mixing. r²SCAN took one of 2 such stacks, in which less space charge was frozen than in the lowest, moved oxygen between its faces and its middle to let out a frozen charge, tried 56 local disturbances on it (none of the last round lowered it by over 0.06 eV), and relaxed its atoms and period. It is one model, and a real interface has many structures. A barrier comes from a straight line through the oxide's inner potentials, extended towards the metal, though in a glass they can bend. ", "method": "Plane-wave PAW DFT, with waves that fade out about a cutoff of 510 eV and end at 561, a shifted 2×2×1 k-mesh and 0.2 eV of Gaussian smearing, extrapolated to none. The meta-GGA r²SCAN and the screened hybrid HSE06 each relaxed all the atoms, and the meta-GGA LAK is a single point on r²SCAN's structures. Each functional's last run had a search for lower electronic states, and a free spin unless a note says otherwise. A hybrid gives the oxide the widest gap of these, and is the least suited to the metal. The learned potential PET-MAD relaxed 9 starts at this site. r²SCAN relaxed 1 of the resulting forms and the unrelaxed site, and then the lowest with its ions moved as for a higher and a lower charge. HSE06 began from r²SCAN's lowest, from any near rival of another charge, from the unrelaxed site, and with those moves if a level lay near the Fermi level. Before r²SCAN's lowest form was chosen, another learned potential relaxed 64 distortions of the best so far, and r²SCAN relaxed 1 of the new forms that it gave. The lattice is the clean stack's. Every formation energy includes r²SCAN's step to a 4×4×1 mesh, which is +0.00 eV. The oxide's band edges are its bulk's in the same functional, lined up by the potential at its inner atoms. A glass's lie in the tails of its bands. The cell is neutral, so any charge on the defect comes from the electrodes, whose Fermi level sets it. Every value is for this cell's 8.8 × 10¹³ defects per cm², with no correction to a lone defect. Inside the oxide that density favours smaller charges, lowers a positive defect's levels and raises a negative one's. No value has vibrations or temperature.", "known_errors": "Against 10 measured barriers for electrons, in stacks with stoichiometric interfaces, HSE06 was 1.34 eV off on average (42% of their size), mostly too low. That failed our check, as it did no better between like cases than predicting no change. Against 8 measured barriers for electrons, in stacks with oxidised interfaces, HSE06 was 0.80 eV off on average (25% of their size), mostly too low. That failed our check, as it did no better between like cases than predicting no change. A defect's shift of the barrier had the measured sign in 9 of 9 cases in HSE06, as a median over sites, though 7 of those medians were under 0.1 eV. No formation energy or size of a shift was checked. Where this model's barriers differ from a real gate's, a defect inside the oxide can take another charge there, and its energy differs by about its charge times that. In r²SCAN, doubling the cell's area (at one k-point) lowered the formation energies of charged defects inside the oxide by 0.07 to 0.21 eV in HfO₂ (four cases, averaging 3.5% of their mean size) and by 0.4 to 0.5 eV in SiO₂ (three, 23%). It moved two in amorphous Al₂O₃ by −0.1 and +0.7 eV, the second of which had rebuilt the small cell's glass, and two at an interface by up to 0.06 eV. A harder search, from other random starts, agreed within 0.02 eV in 22 of 23 sampled cases, and lowered one O vacancy in a glass by 1.4 eV (23%). Both used only PET-MAD. Further starts from another learned potential lowered 5 of 50 cases by over 0.1 eV, by a median of 0.4 eV (19%) and up to 4.8, and the method says whether this case had those. No search annealed, so a lower form can still be missed, above all in a glass.", "notes": ["It's only metastable here: a relaxation in which the vacancy hopped or its surroundings rebonded gave a lower formation energy, of about 5.73 eV in r²SCAN.", "By a continuum model that is good to about a factor of two, with a charge of +2 its periodic copies raise the formation energy by roughly 0.2 eV, against a lone defect's between the same electrodes."], "conventions": "A formation energy exchanges atoms with O₂ molecules. Edges and peaks count from the Fermi level, and the near atoms' places from the defect, with z rising through the oxide from interface 1 to 2. The barrier runs from the Fermi level to the oxide's conduction edge, and HSE06's is for its own relaxed stack. The bands' shift fades towards a far electrode because the two are shorted. A peak is one in the density of Kohn–Sham states on the oxide's atoms near the defect, between −5 and +2.8 eV, and isn't a charge transition level. An orbital of both spins that lay wholly on those atoms would count as two states. The defect's charge state counts from the clean site, and is inferred from the count of electrons, the spin and the electrode's gain of Bader electrons, where those agree. Other charge states are given if they were found within 0.7 eV in r²SCAN, or 0.35 in HSE06. The electrode's gain is a tenth to four fifths of the charge, since the oxide's polarisation offsets part of it, and its outer layer can take part. The energy of moving this site's O atom elsewhere is the vacancy's formation energy plus that of the O in its new place, in a separate cell with r²SCAN's structure, so the two don't interact. A negative scavenging energy means that the electrode's interior would take it. An O that is added at the interface often takes another's site and pushes that one along it or into the oxide, so its energy depends on this model's structure.", "the_site_in_the_clean_stack_in_r²SCAN": [{"atom": "O175", "bonds_angstrom": ["Hf 1.98", "Hf 2.02", "Hf 2.26"], "bader_charge": -1.32}], "formation_energy_eV": {"HSE06": 5.64, "LAK": 5.91, "r²SCAN": 5.99}, "inferred_charge_state": {"HSE06": "+2", "LAK": "+2", "r²SCAN": "+2"}, "other_charge_states_found_eV_higher": {"LAK": {"0": 0.61, "+1": 0.51}, "r²SCAN": {"0": 0.62, "+1": 0.53}}, "scavenging_energies_eV": {"between the electrode's inner atoms": {"HSE06": 6.16, "LAK": 6.57, "r²SCAN": 6.16}}, "moving_its_O_to_the_nearer_interface_eV": {"HSE06": 1.27, "LAK": 1.61, "r²SCAN": 1.48}, "electron_barrier_of_the_clean_interface_eV": {"HSE06": 1.52, "LAK": 1.29, "r²SCAN": 1.22}, "agreement_of_the_functionals": {"formation_energy": "the same sign in all, with a spread of 0.35 eV, or 6% of its mean size"}, "relaxed_structure": {"HSE06": {"bonds_angstrom": {"Hf153": {"O166": 2.08, "O211": 2.09, "O111": 2.11, "O179": 2.19, "O232": 2.2, "O187": 2.21, "O132": 2.27}, "Hf231": {"O203": 1.97, "O88": 2.03, "O179": 2.08, "O147": 2.08, "O207": 2.19, "O115": 2.2}, "Hf186": {"O115": 2.04, "O166": 2.06, "O189": 2.06, "O124": 2.1, "O131": 2.11, "O232": 2.21}}, "distances_across_the_vacancy_angstrom": {"Hf153–Hf186": {"now": 3.37, "clean": 3.25}, "Hf231–Hf186": {"now": 3.59, "clean": 3.44}, "Hf153–Hf231": {"now": 3.62, "clean": 3.85}}, "new_bonds_between_host_atoms_angstrom": {"Hf113–O203": 2.35, "O143–Hf157": 2.16, "Hf150–O154": 2.31, "Hf153–O179": 2.19, "Hf153–O232": 2.2, "Hf157–O166": 2.11}, "broken_bonds_angstrom": {"O88–Hf100": 3.07, "Hf100–O147": 3.28, "O120–Hf125": 3.15, "Hf153–O182": 3.36, "Hf157–O194": 3.21, "Hf157–O207": 3.5, "Hf157–O222": 3.84, "O166–Hf216": 3.4, "Hf167–O232": 3.34, "O179–Hf202": 3.63}, "largest_move_of_a_host_atom_angstrom": {"within 5 Å": 1.22, "beyond": 0.84}, "near_atoms_angstrom": {"O179": [1.33, -0.8, 0.81], "Hf153": [-0.54, -1.68, 0.09], "O166": [-1.75, -0.26, -0.83], "O232": [0.53, -1.02, -1.71], "Hf231": [1.51, 1.26, 0.63], "O203": [-0.26, 1.63, 1.43], "O115": [1.24, 1.27, -1.55], "Hf186": [-0.63, 0.79, -2.21], "O132": [-1.13, -1.03, 2.18], "O124": [-1.1, 2.41, -0.96], "O211": [0.82, -3.26, 0.02], "Hf99": [2.65, -0.27, -2.1], "Hf159": [-0.88, 0.84, 3.23], "O111": [-1.04, -2.94, -1.53], "Hf113": [-2.27, 2.56, 0.66], "O207": [3.41, 0.74, -0.3], "O88": [1.93, 3.1, -0.11], "O147": [2.38, 1.46, 2.51], "O187": [-1.67, -3.3, 1.06], "O189": [0.19, 0.45, -4.07], "O131": [-1.35, 2.34, -3.45]}}, "r²SCAN": {"bonds_angstrom": {"Hf153": {"O166": 2.08, "O211": 2.09, "O111": 2.12, "O179": 2.19, "O232": 2.2, "O187": 2.21, "O132": 2.27}, "Hf231": {"O203": 1.97, "O88": 2.03, "O147": 2.07, "O179": 2.08, "O207": 2.2, "O115": 2.21}, "Hf186": {"O115": 2.03, "O166": 2.06, "O189": 2.07, "O124": 2.09, "O131": 2.11, "O232": 2.21}}, "distances_across_the_vacancy_angstrom": {"Hf153–Hf186": {"now": 3.38, "clean": 3.25}, "Hf231–Hf186": {"now": 3.59, "clean": 3.43}, "Hf153–Hf231": {"now": 3.62, "clean": 3.85}}, "new_bonds_between_host_atoms_angstrom": {"Hf113–O203": 2.34, "O143–Hf157": 2.17, "Hf150–O154": 2.35, "Hf153–O179": 2.19, "Hf153–O232": 2.2, "Hf157–O166": 2.11}, "broken_bonds_angstrom": {"O88–Hf100": 3.08, "Hf100–O147": 3.29, "O120–Hf125": 3.08, "Hf153–O182": 3.3, "Hf157–O194": 3.17, "Hf157–O207": 3.5, "Hf157–O222": 3.84, "O166–Hf216": 3.42, "Hf167–O232": 3.31, "O179–Hf202": 3.64}, "largest_move_of_a_host_atom_angstrom": {"within 5 Å": 1.25, "beyond": 0.82}}}, "other_minima_without_the_electronic_search": {"HSE06": [{"eV_higher": 0.65, "spin_in_the_oxide_muB": 1.0}, {"eV_higher": 0.68}], "r²SCAN": [{"eV_higher": 0.53, "spin_in_the_oxide_muB": 1.0}, {"eV_higher": 0.62}]}, "electrons": {"HSE06": {"oxide_edges_nearest_the_defect_in_the_clean_stack_eV": {"valence": -4.04, "conduction": 1.52}, "those_edges_as_the_layer_of_defects_shifts_them_eV": {"valence": -4.11, "conduction": 1.44}, "peaks_that_it_adds_in_that_gap": [{"eV": 1.33, "state": "empty", "states_on_the_near_atoms": 2.8, "mostly_on": ["Hf231", "Hf153", "Hf186"]}], "bader_electrons_gained_by_the_electrode": 0.7, "bader_charges": {"Hf153": 2.75, "Hf231": 2.74, "Hf186": 2.75}, "their_changes_from_the_clean_stack": {"Hf153": 0.0, "Hf231": 0.0, "Hf186": -0.02}, "spin_on_the_near_atoms_muB": 0.0, "shift_of_the_oxide's_bands_eV_by_distance_from_that_interface": {"4 Å": -0.12, "7 Å": -0.06, "10 Å": -0.26, "13 Å": -0.23, "16 Å": -0.11}}, "LAK": {"oxide_edges_nearest_the_defect_in_the_clean_stack_eV": {"valence": -3.33, "conduction": 1.25}, "those_edges_as_the_layer_of_defects_shifts_them_eV": {"valence": -3.36, "conduction": 1.22}, "peaks_that_it_adds_in_that_gap": "none found", "bader_electrons_gained_by_the_electrode": 0.75, "bader_charges": {"Hf153": 2.75, "Hf231": 2.75, "Hf186": 2.75}, "their_changes_from_the_clean_stack": {"Hf153": 0.0, "Hf231": 0.0, "Hf186": -0.02}, "spin_on_the_near_atoms_muB": 0.0, "shift_of_the_oxide's_bands_eV_by_distance_from_that_interface": {"4 Å": -0.1, "7 Å": -0.03, "10 Å": -0.24, "13 Å": -0.23, "16 Å": -0.11}}, "r²SCAN": {"oxide_edges_nearest_the_defect_in_the_clean_stack_eV": {"valence": -3.25, "conduction": 1.19}, "those_edges_as_the_layer_of_defects_shifts_them_eV": {"valence": -3.29, "conduction": 1.15}, "peaks_that_it_adds_in_that_gap": "none found", "bader_electrons_gained_by_the_electrode": 0.7, "bader_charges": {"Hf153": 2.7, "Hf231": 2.7, "Hf186": 2.7}, "their_changes_from_the_clean_stack": {"Hf153": 0.0, "Hf231": 0.0, "Hf186": -0.02}, "spin_on_the_near_atoms_muB": 0.0, "shift_of_the_oxide's_bands_eV_by_distance_from_that_interface": {"4 Å": -0.1, "7 Å": -0.03, "10 Å": -0.23, "13 Å": -0.22, "16 Å": -0.11}}}, "run_times": ["search of the defect's forms with the learned potential PET-MAD, 3 runs (235 to 237 atoms): 212 to 303 s each on 16 vCPUs (Intel Xeon).", "relaxation with r²SCAN, 20 runs (236 to 237 atoms): 138 to 1,194 s each on 16 vCPUs (AMD EPYC, Intel Xeon).", "single point with r²SCAN, 10 runs (235 to 237 atoms): 266 to 1,202 s each on 32 vCPUs (AMD EPYC, Intel Xeon).", "relaxation with r²SCAN, 5 runs (235 atoms): 512 to 2,299 s each on 32 vCPUs (AMD EPYC, Intel Xeon).", "relaxations with a learned potential, and not DFT, 3 runs (235 to 237 atoms): 7 to 18 s each on one shared H100.", "single point with HSE06, 4 runs (236 to 237 atoms): 256 to 299 s each on one H200.", "relaxation with HSE06 (236 atoms): 62 s on one H200.", "relaxation with HSE06, 5 runs (235 to 236 atoms): 40 to 75 s each on one H100.", "single point with HSE06 (235 atoms): 248 s on one H100.", "single point with LAK, 3 runs (236 to 237 atoms): 1,930 to 3,771 s each on 32 vCPUs (AMD EPYC, Intel Xeon).", "single point with LAK, 3 runs (235 atoms): 122 to 133 s each on one H100.", "survey of an interstitial's places with the learned potential PET-MAD, 2 runs (237 atoms): 112 to 123 s each on 16 vCPUs (Intel Xeon).", "single point with PBEsol, 3 runs (236 to 237 atoms): 424 to 679 s each on 32 vCPUs (AMD EPYC)."]}